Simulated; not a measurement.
{"formula": "BaAc2BeS5", "space_group": "I4/mcm", "property": "orbital make-up of the electronic states", "method": {"name": "r²SCAN, with Löwdin's projections of the states", "program": "our DFT code", "known_error": "In our tests on 61 crystals, our DFT code and VASP agreed within 0.05 eV on a centre and 1 point on a share nine times in ten, but another choice of orbitals often changes a share by 10 to 60% of itself, and typically moves a centre by 0.1 eV, or by 0.3 for an early metal's d and 0.7 for a metal's p."}, "notes": ["Our DFT code projects the states on free atoms' orbitals, made orthogonal by Löwdin's method, and our own script averages over energy, so counts and shares are approximate.", "A shell's centre is the mean energy of the middle 80% of its filled states, over all its element's atoms, and its marks are the means around their 10% and 90% points. Its count includes its share of the bonds, so a formally empty shell has one too.", "Energies are from the valence-band top, and states are counted down to −12 eV, or −17 for Ba 5p, Ac 6d and S 3p. A shell may have gaps between its marks, so its centre is a mean and needn't be a level. Weight in a distant band can pull a mark far out, and the centre too.", "The shares of the highest filled and the lowest empty state are means over any states that are degenerate with them. Those within 0.3 eV can differ, since a flatter band nearby can outweigh that state.", "The rest of the states lies in shells that aren't named, such as most elements' outer s, or in no orbital, as between the atoms. Most metals' empty p shells aren't projected on, so their neighbours' counts and shares take in part of that weight.", "The empty d shell of Ba is projected on for the shares, and not for the counts.", "The d shells of Ba and Ac are wide enough to take in part of the neighbours' states, so their weight in the filled states can be too high.", "The f shell of Ac is empty in the free atom, so its count is mixed in from other states, and its weight in the filled states depends much on the projection.", "r²SCAN puts the empty f levels of Ac too low, so their share of the lowest empty states can be too high.", "These states are calculated without spin–orbit coupling, which would split Ba 5p.", "The remaining notes are on the crystal's structure and ground state.", "The gap in r²SCAN is typically 20 to 30% too narrow, by our tests."], "structure": {"cell": {"a": 8.211, "c": 13.153}, "sites": [["Ba", "4a", 0, 0, 0.25], ["Be", "4b", 0, 0.5, 0.25], ["Ac", "8h", 0.1654, 0.6654, 0], ["S", "4c", 0, 0, 0], ["S", "16l", 0.1404, 0.6404, 0.3537]], "relaxed_in": "r²SCAN", "starting_structure": "a calculated one from the Alexandria database"}, "values": {"filled_shells": {"Ba 5p": {"electrons_per_atom": 6.0, "centre_eV": -12.2, "lower_mark_eV": -12.5, "upper_mark_eV": -11.2}, "Ac 6d": {"electrons_per_atom": 1.8, "centre_eV": null, "lower_mark_eV": null, "upper_mark_eV": -0.9}, "Ac 5f": {"electrons_per_atom": 0.5, "centre_eV": -2.59, "lower_mark_eV": -10.8, "upper_mark_eV": -0.5}, "S 3p": {"electrons_per_atom": 4.8, "centre_eV": -1.73, "lower_mark_eV": -3.5, "upper_mark_eV": -0.5}}, "shares_within_0.3_eV_of_the_valence_band_top_percent": {"S 3p": 90, "Ac 5f": 4, "Ac 6d": 3, "Ba 5d": 1, "the rest": 3}, "shares_within_0.3_eV_of_the_conduction_band_bottom_percent": {"Ac 6d": 72, "Ac 5f": 6, "Ba 5d": 6, "S 3p": 6, "the rest": 9}, "shares_of_the_highest_filled_state_percent": {"S 3p": 93, "Ac 5f": 4, "the rest": 3}, "shares_of_the_lowest_empty_state_percent": {"Ac 6d": 79, "Ba 5d": 7, "Ac 5f": 5, "S 3p": 1, "the rest": 8}}, "ground_state": {"method": "r²SCAN", "program": "our DFT code", "energy_above_hull_meV_per_atom": 0, "magnetic_order": "none"}, "notes_on_the_results": {"notes": ["Part of Ac 6d lies far down, among the s bands, which pull its lower mark down to −12.0 eV, and can pull its centre too, which comes out at −3.84 eV, so neither is given as a value.", "The highest energy at which Ba 5p holds most of the states is −12.18 eV, with no empty range between that and the next filled states."]}, "run_times": {"this_property": ["Our DFT code, r²SCAN single point with density of states, 2 runs (18 atoms, 4×4×4 k-mesh, 9×9×9 k-mesh for the density of states): 51 to 67 s each on 16 vCPUs (Intel Xeon).", "Of these, the runs added for the analysis of the shells (methods run: r²SCAN) used 18 vCPU-minutes.", "Of these, the runs added for the analysis of the band edges (methods run: r²SCAN) used 14 vCPU-minutes.", "A calculation may also rest on runs that weren't added for it."]}}